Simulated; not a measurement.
{"material": "ZrO2 with Ca on 3.12% of the cation sites and compensating vacancies on 1.56% of the O sites, as a (001) film at -3% biaxial strain", "series": ["Fluorite oxides with 1 Ca on cation sites and 1 anion vacancy, in a cell of 32 formula units, as a (001) film at -3% strain: the host changes", "ZrO2 with 1 X on cation sites and 1 anion vacancy, in a cell of 32 formula units, as a (001) film at -3% strain: the element X changes", "ZrO2 with 1 Ca on cation sites and 1 anion vacancy, in a cell of 32 formula units, as a (001) film: the strain changes"], "method": "Plane-wave PAW DFT in our DFT code, with static nuclei, in a neutral periodic cell of 32 formula units, Zr31CaO63. Structures were searched with the learned potential PET-MAD, which also proposed the steps, and relaxed on r²SCAN+rVV10's forces at the k-point (¼, ¼, ¼). Values in r²SCAN, PBEsol and LDA are each relaxed again in that functional, on its own lattice, and HSE06's are single points on the r²SCAN+rVV10 structures. Energies, gaps and charges are taken on four k-points that include Γ, after a search for lower electronic states, which also tries spin in the main method, and in the others if the gap is narrow. A gap is between the last filled and the first empty level there, a defect's included. The smooth cutoff is centred at 570 eV, or 510 eV in HSE06. The film is a bulk cell with no surfaces, whose plane is held at this strain from the same composition's stress-free polar phase (positive is tensile). It can stretch and shear out of that plane. The polar phase's long axis is a, its polar and spacer layers alternate along b, and its polar axis is c. Space groups are those of the pure oxides. Each phase was tested for a plateau by relaxing its atoms further, towards 0.001 eV/Å, and then its cell if they moved, and any fall of over 0.5 meV per formula unit was kept. The cations are in one fixed quasi-random arrangement. Coordinations are Hoppe's effective ones, with their weighted bond lengths. PET-MAD tried each compensating vacancy or guest anion on each site in turn, separately in each stress-free phase. The search for the tetragonal phase leans against forms in which Hf and Zr lose their eighth bond, and of two searches for a sevenfold phase, one that keeps it whole is preferred to one that half collapses. Each rival phase is clamped to the same plane, in the lowest of the orientations that fit it best. The polar phase has the film's named orientation, and is listed again in its own lowest one, which is the fair match for its rivals. Lattices are in the first one's axes. The orientations that are tried follow the pure phase's shape and symmetry, so with dopants or vacancies an untried one can lie lower. The other methods keep the main one's orientations, which needn't be their lowest, as the functionals differ in how far they favour a denser one. A phase that wasn't found may last in an orientation that fits less well. Two cells' levels are lined up by the mean electrostatic potential at their O atoms. There is no vibrational, surface or interface energy.", "known_errors": ["The checks against measurements give mean differences, for r²SCAN+rVV10 unless another method is named. Our marks were set beforehand. A value's is in brackets, and changes between compositions or stresses have to be within 50% of their size, with 80% going the right way.", "The polar phase's lattice constants, against measured ones of HfO2 with Ce, Y or Zr and of ZrO2: 0.6% off on 16 values (mark 1%). This met our marks.", "The HSE06 gap, against a film of Hf0.5Zr0.5O2: 6% too high on 1 value (mark 10%). This met our marks.", "The tetragonal phase's energy over the monoclinic's at 0 K, against the heats of that change in hot HfO2 and ZrO2: 28% too high on 2 values (mark 30%); the change is 98% off. This missed our marks.", "Whether the dopants with which one lab found a high remanent polarisation (Y, La, Sr, Ba, Nd, Sm and Er) favour polar over monoclinic HfO2, at 6.25%, more than those with a low one (Al, Ga, In, Mg, Co and Ni): 42 of 42 pairs go the right way. This met our marks. The order within either group wasn't tested.", "Which way HfO2's phases move with more Y, Sr, Ba, Mg or Ce, against experiment: 5 of 6 go the right way. This met our marks. The wrong one is Mg's.", "Other dopants weren't checked, nor the effects of vacancies or strain.", "VASP's r²SCAN+rVV10 differs by 6% on 23 energies (of 36 meV per formula unit on average).", "In undoped crystals, on 33 energies (of 47 meV per formula unit on average), the differences from the RPA are 6% for r²SCAN+rVV10, 33% for r²SCAN, 13% for PBEsol, 35% for LDA and 50% for HSE06.", "A doped cell's stress-free phases are searched twice, the second time harder. So a lower form may remain.", "Another quasi-random arrangement of the dopants changed 84 energies between phases by 24% on average, and 28 meV per formula unit at most."], "energy_over_the_polar_phase_meV_per_formula_unit": {"monoclinic (P2₁/c)": {"r²SCAN+rVV10": -17.6, "r²SCAN": -32.6, "PBEsol": -32.0, "LDA": -17.5, "HSE06": -39.4, "methods_agree_on_the_sign": "yes"}, "antipolar orthorhombic (Pbca)": {"r²SCAN+rVV10": -84.7, "r²SCAN": -78.8, "PBEsol": -78.4, "LDA": -83.8, "HSE06": -73.1, "methods_agree_on_the_sign": "yes"}, "tetragonal (P4₂/nmc)": {"r²SCAN+rVV10": -19.8, "r²SCAN": -14.4, "PBEsol": -19.2, "LDA": -40.3, "HSE06": -14.0, "methods_agree_on_the_sign": "yes"}, "best-oriented polar": {"r²SCAN+rVV10": -61.4, "r²SCAN": -59.1, "PBEsol": -58.2, "LDA": -61.5, "HSE06": -56.1, "methods_agree_on_the_sign": "yes"}}, "lowest_of_these": {"r²SCAN+rVV10": "antipolar", "r²SCAN": "antipolar", "PBEsol": "antipolar", "LDA": "antipolar", "HSE06": "antipolar"}, "changes": {"from": "ZrO2 with Ca on 3.12% of the cation sites and compensating vacancies on 1.56% of the O sites, as a (001) film at 0% biaxial strain", "the monoclinic (P2₁/c) phase's energy over that of the polar phase in the film's named orientation, in meV per formula unit": {"r²SCAN+rVV10": 6.5, "r²SCAN": 4.9, "PBEsol": 8.7, "LDA": 11.2, "HSE06": 8.3, "methods_agree_on_the_sign": "yes"}, "the antipolar orthorhombic (Pbca) phase's energy over that of the polar phase in the film's named orientation, in meV per formula unit": {"r²SCAN+rVV10": -74.1, "r²SCAN": -71.6, "PBEsol": -70.2, "LDA": -73.9, "HSE06": -68.5, "methods_agree_on_the_sign": "yes"}, "the tetragonal (P4₂/nmc) phase's energy over that of the polar phase in the film's named orientation, in meV per formula unit": {"r²SCAN+rVV10": -40.8, "r²SCAN": -38.7, "PBEsol": -41.2, "LDA": -50.0, "HSE06": -40.7, "methods_agree_on_the_sign": "yes"}, "the best-oriented polar phase's energy over that of the polar phase in the film's named orientation, in meV per formula unit": {"r²SCAN+rVV10": -61.4, "r²SCAN": -59.1, "PBEsol": -58.2, "LDA": -61.5, "HSE06": -56.1, "methods_agree_on_the_sign": "yes"}, "the polar phase's gap, in eV": {"r²SCAN+rVV10": 0.05, "r²SCAN": 0.05, "PBEsol": 0.03, "LDA": 0.04, "HSE06": 0.05, "methods_agree_on_the_sign": "too close to tell"}, "the polar phase's last filled and first empty levels, in eV": {"HSE06": [0.05, 0.1]}}, "phases": {"polar orthorhombic (Pca2₁)": {"search": "PET-MAD relaxed 17 starts, of which 17 kept this phase, and r²SCAN+rVV10 refined 1.", "r²SCAN+rVV10": {"a_b_c_A": [5.115, 4.913, 5.211], "angles_deg": [89.9, 90.1, 90.0], "volume_per_cation_site_A3": 32.74, "by_element": {"Ca": {"coordination": 5.8, "bond_A": 2.27, "bader_charge_e": 1.57}, "Zr": {"coordination": 6.7, "bond_A": 2.12, "bader_charge_e": 2.68}, "O": {"coordination": 3.4, "bond_A": 2.12, "bader_charge_e": -1.34}}, "mean_anion_shifts_from_fluorite_A": {"tetragonal_along_a": 0.331, "polar_along_c": 0.299, "antipolar_along_c": 0.298}, "mean_stress_in_the_plane_GPa": -14.5, "rms_shift_from_the_pure_phase_A": 0.1}, "r²SCAN": {"a_b_c_A": [5.129, 4.924, 5.222], "angles_deg": [89.9, 90.1, 90.0]}, "PBEsol": {"a_b_c_A": [5.101, 4.903, 5.201], "angles_deg": [89.9, 90.2, 90.0]}, "LDA": {"a_b_c_A": [5.058, 4.869, 5.165], "angles_deg": [89.9, 90.2, 90.0]}, "gap_eV": {"r²SCAN+rVV10": 3.93, "r²SCAN": 4.0, "PBEsol": 3.52, "LDA": 3.5, "HSE06": 5.07}, "lowest_sites_found": [{"what": "anion vacancy", "bonded_sites": ["Ca", "Zr", "Zr"], "nearest_dopant_A": 2.0}]}, "monoclinic (P2₁/c)": {"search": "PET-MAD relaxed 20 starts, of which 20 kept this phase, and r²SCAN+rVV10 refined 4.", "r²SCAN+rVV10": {"a_b_c_A": [5.115, 4.913, 5.418], "angles_deg": [97.4, 90.0, 90.0], "volume_per_cation_site_A3": 33.75, "by_element": {"Ca": {"coordination": 5.8, "bond_A": 2.246, "bader_charge_e": 1.56}, "Zr": {"coordination": 6.5, "bond_A": 2.112, "bader_charge_e": 2.67}, "O": {"coordination": 3.3, "bond_A": 2.113, "bader_charge_e": -1.34}}, "mean_stress_in_the_plane_GPa": -13.9}, "r²SCAN": {"a_b_c_A": [5.129, 4.924, 5.457], "angles_deg": [97.7, 90.0, 90.0]}, "PBEsol": {"a_b_c_A": [5.101, 4.903, 5.427], "angles_deg": [97.9, 90.0, 90.0]}, "LDA": {"a_b_c_A": [5.058, 4.869, 5.376], "angles_deg": [97.8, 90.0, 90.0]}, "gap_eV": {"r²SCAN+rVV10": 4.1, "r²SCAN": 4.19, "PBEsol": 3.65, "LDA": 3.62, "HSE06": 5.24}, "last_filled_and_first_empty_levels'_shifts_from_the_polar_phase_eV": {"HSE06": [-0.13, 0.04]}, "lowest_sites_found": [{"what": "anion vacancy", "bonded_sites": ["Ca", "Zr", "Zr"], "nearest_dopant_A": 2.0}]}, "antipolar orthorhombic (Pbca)": {"search": "PET-MAD relaxed 17 starts, of which 17 kept this phase, and r²SCAN+rVV10 refined 1.", "r²SCAN+rVV10": {"a_b_c_A": [5.115, 4.913, 5.315], "angles_deg": [89.8, 89.9, 90.0], "volume_per_cation_site_A3": 33.39, "by_element": {"Ca": {"coordination": 6.0, "bond_A": 2.299, "bader_charge_e": 1.58}, "Zr": {"coordination": 6.7, "bond_A": 2.139, "bader_charge_e": 2.68}, "O": {"coordination": 3.4, "bond_A": 2.139, "bader_charge_e": -1.34}}, "mean_stress_in_the_plane_GPa": -3.8}, "r²SCAN": {"a_b_c_A": [5.129, 4.924, 5.325], "angles_deg": [89.8, 89.9, 90.0]}, "PBEsol": {"a_b_c_A": [5.101, 4.903, 5.303], "angles_deg": [89.8, 89.9, 90.0]}, "LDA": {"a_b_c_A": [5.058, 4.869, 5.266], "angles_deg": [89.8, 89.9, 90.0]}, "gap_eV": {"r²SCAN+rVV10": 4.1, "r²SCAN": 4.19, "PBEsol": 3.68, "LDA": 3.63, "HSE06": 5.24}, "last_filled_and_first_empty_levels'_shifts_from_the_polar_phase_eV": {"HSE06": [-0.2, -0.03]}, "lowest_sites_found": [{"what": "anion vacancy", "bonded_sites": ["Ca", "Zr", "Zr"], "nearest_dopant_A": 2.0}]}, "tetragonal (P4₂/nmc)": {"search": "PET-MAD relaxed 17 starts, of which 17 kept this phase, and r²SCAN+rVV10 refined 1.", "r²SCAN+rVV10": {"a_b_c_A": [5.115, 4.913, 5.237], "angles_deg": [90.1, 89.9, 90.0], "volume_per_cation_site_A3": 32.9, "by_element": {"Ca": {"coordination": 6.7, "bond_A": 2.293, "bader_charge_e": 1.57}, "Zr": {"coordination": 6.6, "bond_A": 2.138, "bader_charge_e": 2.69}, "O": {"coordination": 3.4, "bond_A": 2.141, "bader_charge_e": -1.35}}, "mean_stress_in_the_plane_GPa": -8.7, "rms_shift_from_the_pure_phase_A": 0.1, "share_of_Hf_and_Zr_with_eight_bonds_of_those_that_vacancies_allow": 1}, "r²SCAN": {"a_b_c_A": [5.129, 4.924, 5.262], "angles_deg": [90.1, 89.9, 90.0]}, "PBEsol": {"a_b_c_A": [5.101, 4.903, 5.215], "angles_deg": [90.1, 89.9, 90.0]}, "LDA": {"a_b_c_A": [5.058, 4.869, 5.148], "angles_deg": [90.2, 89.9, 90.0]}, "gap_eV": {"r²SCAN+rVV10": 4.26, "r²SCAN": 4.3, "PBEsol": 3.82, "LDA": 3.79, "HSE06": 5.4}, "last_filled_and_first_empty_levels'_shifts_from_the_polar_phase_eV": {"HSE06": [0.01, 0.34]}, "lowest_sites_found": [{"what": "anion vacancy", "bonded_sites": ["Ca", "Zr", "Zr", "Zr"], "nearest_dopant_A": 2.1}]}, "best-oriented polar": {"search": "PET-MAD relaxed 18 starts, of which 18 kept this phase, and r²SCAN+rVV10 refined 1.", "r²SCAN+rVV10": {"a_b_c_A": [5.115, 4.913, 5.334], "angles_deg": [89.9, 90.1, 90.0], "volume_per_cation_site_A3": 33.51, "by_element": {"Ca": {"coordination": 5.9, "bond_A": 2.291, "bader_charge_e": 1.57}, "Zr": {"coordination": 6.6, "bond_A": 2.134, "bader_charge_e": 2.68}, "O": {"coordination": 3.4, "bond_A": 2.135, "bader_charge_e": -1.34}}, "mean_stress_in_the_plane_GPa": -5.1}, "r²SCAN": {"a_b_c_A": [5.129, 4.924, 5.349], "angles_deg": [89.9, 90.1, 90.0]}, "PBEsol": {"a_b_c_A": [5.101, 4.903, 5.322], "angles_deg": [89.9, 90.1, 90.0]}, "LDA": {"a_b_c_A": [5.058, 4.869, 5.28], "angles_deg": [89.9, 90.1, 90.0]}, "gap_eV": {"r²SCAN+rVV10": 3.96, "r²SCAN": 4.02, "PBEsol": 3.56, "LDA": 3.52, "HSE06": 5.09}, "last_filled_and_first_empty_levels'_shifts_from_the_polar_phase_eV": {"HSE06": [-0.12, -0.1]}}, "non-polar orthorhombic (Pbcn)": {"not_found": "It wasn't found without stress, so it wasn't tried as a film."}}, "r²SCAN+rVV10_structure_of_the_polar_phase": {"cell_A": [[10.229, 0.0, 0.0], [0.0, 9.826, 0.0], [-0.027, 0.018, 10.422]], "fractional_positions": {"Ca": "0.0102 0.0037 0.0077", "Zr": "0.0184 0.0109 0.4962; 0.9859 0.2401 0.2474; 0.9856 0.2389 0.7489; 0.0149 0.5148 0.0013; 0.0180 0.5074 0.4975; 0.9842 0.7404 0.2544; 0.9908 0.7353 0.7342; 0.2341 0.0126 0.2509; 0.2315 0.0109 0.7506; 0.2621 0.2370 0.9984; 0.2673 0.2399 0.4996; 0.2340 0.5112 0.2484; 0.2348 0.5076 0.7516; 0.2668 0.7433 0.9975; 0.2696 0.7420 0.4999; 0.5185 0.0122 0.9989; 0.5180 0.0117 0.4993; 0.4831 0.2406 0.2491; 0.4840 0.2389 0.7490; 0.5106 0.5055 0.0012; 0.5173 0.5096 0.5021; 0.4816 0.7414 0.2514; 0.4845 0.7410 0.7498; 0.7362 0.0148 0.2467; 0.7374 0.0128 0.7468; 0.7692 0.2402 0.9982; 0.7682 0.2405 0.4990; 0.7340 0.5070 0.2534; 0.7361 0.5093 0.7561; 0.7485 0.7372 0.0117; 0.7645 0.7414 0.5024", "O": "0.1325 0.1507 0.1282; 0.1220 0.1513 0.3755; 0.1304 0.1474 0.6224; 0.1260 0.1564 0.8695; 0.0633 0.4183 0.1823; 0.1874 0.4134 0.4320; 0.0660 0.4137 0.6811; 0.1866 0.4178 0.9390; 0.1280 0.6561 0.1235; 0.1220 0.6484 0.3752; 0.1338 0.6458 0.6217; 0.1149 0.6476 0.8717; 0.0646 0.9164 0.2124; 0.1920 0.9176 0.4421; 0.0621 0.9142 0.6824; 0.1788 0.9009 0.9200; 0.3823 0.1023 0.1229; 0.3720 0.1032 0.3750; 0.3816 0.1023 0.6246; 0.3713 0.0989 0.8748; 0.3143 0.3380 0.1852; 0.4383 0.3368 0.4360; 0.3155 0.3372 0.6835; 0.4350 0.3350 0.9318; 0.3792 0.6029 0.1262; 0.3707 0.6024 0.3756; 0.3821 0.6022 0.6261; 0.3674 0.6042 0.8756; 0.3164 0.8407 0.1801; 0.4382 0.8387 0.4310; 0.3160 0.8372 0.6831; 0.4415 0.8377 0.9344; 0.6293 0.1501 0.1234; 0.6218 0.1484 0.3730; 0.6309 0.1497 0.6234; 0.6203 0.1475 0.8744; 0.5635 0.4125 0.1848; 0.6865 0.4136 0.4344; 0.5670 0.4144 0.6886; 0.6874 0.4183 0.9379; 0.6255 0.6438 0.1310; 0.6191 0.6491 0.3781; 0.6336 0.6467 0.6297; 0.6140 0.6454 0.8790; 0.5727 0.9076 0.1762; 0.6882 0.9134 0.4303; 0.5672 0.9125 0.6812; 0.7031 0.9148 0.9318; 0.8745 0.1128 0.1292; 0.8719 0.1026 0.3742; 0.8816 0.1032 0.6215; 0.8679 0.1104 0.8691; 0.8167 0.3433 0.1798; 0.9359 0.3382 0.4299; 0.8143 0.3401 0.6801; 0.9304 0.3522 0.9219; 0.8761 0.6053 0.1261; 0.8688 0.6041 0.3766; 0.8819 0.5994 0.6257; 0.8713 0.6419 0.8811; 0.8257 0.8471 0.1673; 0.9376 0.8330 0.4413; 0.8182 0.8378 0.6864"}}, "run_times": ["one phase's search with PET-MAD, and its r²SCAN+rVV10 relaxations in our DFT code, 10 runs (95 atoms): 512 to 3,017 s each on 4 vCPUs (AMD EPYC).", "tighter r²SCAN+rVV10 relaxations of the phases in our DFT code, 6 runs (95 atoms): 38 to 146 s each on 8 vCPUs (AMD EPYC, Intel Xeon).", "one phase's r²SCAN+rVV10 relaxations in our DFT code as a clamped film, with starts and steps from PET-MAD, 5 runs (95 atoms): 138 to 497 s each on 8 vCPUs (AMD EPYC).", "r²SCAN+rVV10 single points in our DFT code, with a search for lower electronic states and Bader charges (95 atoms): 3,423 s on 8 vCPUs (Intel Xeon).", "the phases, bands and saddle relaxed again in r²SCAN, in our DFT code, with steps from PET-MAD (95 atoms): 3,451 s on 8 vCPUs (Intel Xeon).", "tighter r²SCAN relaxations of the phases in our DFT code (95 atoms): 259 s on 8 vCPUs (Intel Xeon).", "r²SCAN single points in our DFT code, with a search for lower electronic states (95 atoms): 876 s on 8 vCPUs (Intel Xeon).", "the phases, bands and saddle relaxed again in PBEsol, in our DFT code, with steps from PET-MAD (95 atoms): 2,385 s on 8 vCPUs (Intel Xeon).", "tighter PBEsol relaxations of the phases in our DFT code (95 atoms): 205 s on 8 vCPUs (Intel Xeon).", "PBEsol single points in our DFT code, with a search for lower electronic states (95 atoms): 284 s on 8 vCPUs (Intel Xeon).", "the phases, bands and saddle relaxed again in LDA, in our DFT code, with steps from PET-MAD (95 atoms): 1,047 s on 8 vCPUs (AMD EPYC).", "tighter LDA relaxations of the phases in our DFT code (95 atoms): 329 s on 8 vCPUs (Intel Xeon).", "LDA single points in our DFT code, with a search for lower electronic states (95 atoms): 591 s on 8 vCPUs (Intel Xeon).", "HSE06 single points in our DFT code, with a search for lower electronic states (95 atoms): 1,997 s on 16 vCPUs (AMD EPYC)."]}